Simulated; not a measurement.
{"formula": "VSb(PO4)2", "space_group": "P2_1/m", "property": "relaxed structure and formation energy", "method": {"name": "r²SCAN+U (U = 1 eV on V)", "program": "dft", "known_error": "On oxides and halides with a U in our tests, it missed measured formation enthalpies by 0.03 eV per atom and volumes by 1% on average. Its competing phases and elements may have used one too. Put on one zero, their energies agreed within 0.13 meV per atom in nine of ten, but about one magnetic run in fifty ended in another state."}, "notes": ["The values with spin–orbit coupling rest on a further run, with no atom moved and the spins started along c. All the others leave it out.", "The hull is built from a list of measured and predicted phases of these elements, in the same method. Most of those were relaxed by a learned potential and then loosely by DFT, which in a few left the potential's cell as it was.", "The energies of the metals with a U, and of O₂, F₂ and Cl₂, each have a shift that is fitted to measured formation enthalpies.", "A label such as P1 counts that element's sites, in the structure's order.", "The formation energy is relative to V's fitted energy, rhombohedral Sb, black P (measured enthalpies usually start from red P or else from white P, which lies higher) and O₂'s fitted energy.", "In our tests on oxides, the gap in r²SCAN with a U missed measured ones by 0.5 eV on average, and was about as often too wide as too narrow.", "r²SCAN+U can choose the wrong magnetic order, or give one to a crystal that really has none."], "caution": "Some of these results are doubtful; see the notes after them.", "values": {"formation_energy_eV_per_atom": -2.269, "energy_above_hull_meV_per_atom": 79, "band_gap_eV": 1.61, "gap_is_direct": false, "least_direct_gap_eV": 1.7, "density_g_per_cm3": 3.86, "volume_Å3_per_atom": 12.99, "magnetic_order": "antiferromagnetic", "kind_of_order_is_decided_in_this_method": true, "net_moment_μB_per_formula_unit": 0.0, "formation_energy_with_spin_orbit_eV_per_atom": -2.265, "band_gap_with_spin_orbit_eV": 1.61, "dimensions_of_bonding": 3, "is_polar": false, "nearest_neighbours_Å": {"P–O": 1.49, "V–O": 1.95, "Sb–O": 2.01}, "neighbours": {"V": "6 O at 1.95 to 2.13 Å [VO₆ octahedron, angles 67 to 121°]", "Sb": "6 O (4 at 2.01 to 2.27 and 2 at 2.67 Å) [2 more O at 3.15 Å]", "P1 and P2": "4 O at 1.49 to 1.59 Å", "O1": "1 P at 1.54 Å and 1 Sb at 2.01 Å (P–O–Sb 137°)", "O2 and O4": "1 P at 1.50 to 1.51 Å and 1 V at 2.02 to 2.08 Å (P–O–V 133 to 150°)", "O3": "1 P at 1.49 Å and 1 Sb at 2.27 Å (P–O–Sb 178°)", "O5": "1 P at 1.56 Å, 1 V at 1.95 Å (P–O–V 131°) and 1 Sb at 2.67 Å", "O6": "1 P at 1.59 Å, 1 V at 2.13 Å and 1 Sb at 2.15 Å"}, "shortest_distances_of_other_pairs_Å": {"V–Sb": 3.92}, "lowest_mixture_of_other_formulas": [{"formula": "SbPO4", "space_group": "P2_1/m", "share_of_atoms": 0.5, "formation_energy_eV_per_atom": -2.124, "structure_is_from": "the Materials Project"}, {"formula": "VPO4", "space_group": "Cmcm", "share_of_atoms": 0.5, "formation_energy_eV_per_atom": -2.574, "structure_is_from": "the Materials Project"}], "energy_above_that_mixture_meV_per_atom": 79}, "structure": {"cell": {"a": 4.904, "b": 5.867, "c": 11.098, "beta": 102.43}, "sites": [["V", "2e", 0.0508, 0.25, 0.3063], ["Sb", "2e", 0.4999, 0.25, 0.7821], ["P", "2e", 0.5435, 0.25, 0.1244], ["P", "2e", 0.8989, 0.25, 0.5759], ["O", "2e", 0.2198, 0.25, 0.6199], ["O", "2e", 0.2688, 0.25, 0.1653], ["O", "2e", 0.5213, 0.25, 0.9886], ["O", "2e", 0.8221, 0.25, 0.4373], ["O", "4f", 0.2217, 0.5394, 0.3672], ["O", "4f", 0.2643, 0.5489, 0.8085]], "relaxed_in": "r²SCAN+U (U = 1 eV on V)", "before_relaxation": {"source": "a calculated one from the Materials Project", "space_group": "P2_1/m", "cell": {"a": 5.066, "b": 5.94, "c": 10.998, "beta": 97.43}, "sites": [["V", "2e", 0.0658, 0.25, 0.2984], ["Sb", "2e", 0.4678, 0.25, 0.7717], ["P", "2e", 0.5925, 0.25, 0.122], ["P", "2e", 0.8981, 0.25, 0.5764], ["O", "2e", 0.2043, 0.25, 0.6135], ["O", "2e", 0.3199, 0.25, 0.1675], ["O", "2e", 0.5879, 0.25, 0.9853], ["O", "2e", 0.8348, 0.25, 0.4378], ["O", "4f", 0.2279, 0.5425, 0.3629], ["O", "4f", 0.23, 0.5487, 0.8128]]}}, "notes_on_the_results": {"notes": ["DFT reaches this structure both by itself and after a learned potential has taken the relaxation's first steps. No distortion of lower symmetry was looked for, except any that an order of spins or orbitals brings, so the crystal may be unstable against one.", "Through its 6 O, V shares an edge with 1 P, and corners with 4 Sb and 4 P. Through its 6 O, Sb shares an edge with 1 P, and corners with 4 V and 4 P. Through its 4 O, P1 shares an edge with 1 V, and corners with 1 V and 3 Sb. Through its 4 O, P2 shares an edge with 1 Sb, and corners with 3 V and 1 Sb.", "No other structure of this formula was found to lie lower.", "Occupations of the d shells' natural orbitals, out of 1 for each spin, with U = 1 eV on V: V, majority 0.99 × 2, 0.22, 0.20, 0.15 and minority 0.18 × 2, 0.11, 0.07, 0.06.", "The electrons with a U may settle in several states, and this is the lowest that a search found in this cell.", "The band gap is indirect, from Γ to the zone-boundary point k = (0.5, 0, −0.5). The least direct gap lies at the zone-boundary point k = (0.5, 0, −0.5). Here k is in the reciprocal axes of the conventional cell."]}, "run_times": {"relaxation_and_ground_state": ["The learned potential PET-OMat, first guess at the structure, which DFT may not use (24 atoms): 10 s on 4 vCPUs (Intel Xeon).", "r²SCAN+U single point, 17 runs (spin-polarised): from 9 s (24 atoms, 36 k-points, light settings) to 49 s (24 atoms, 140 k-points) on 16 vCPUs (AMD EPYC), summing to 5.0 min.", "r²SCAN+U single point, 5 runs (24 atoms, light settings): from 15 s (36 k-points) to 37 s (24 k-points, spin-polarised) on 4 vCPUs (AMD EPYC), summing to 2.4 min.", "r²SCAN+U search for the lowest filling of the orbitals, 3 runs (24 atoms, 12 k-points, spin-polarised, light settings): 31 s to 5.3 min each on 4 vCPUs (AMD EPYC), summing to 10 min.", "r²SCAN+U relaxation, 3 runs (24 atoms, spin-polarised): from 13 s (24 k-points, 2 steps) to 31 s (36 k-points, 10 steps) on 16 vCPUs (AMD EPYC), summing to 68 s.", "r²SCAN+U single point with band energies, 3 runs (24 atoms, spin-polarised): from 15 s (24 k-points, bands at 12 k-points) to 66 s (140 k-points, bands at 92 k-points) on 16 vCPUs (AMD EPYC), summing to 1.9 min.", "r²SCAN+U+SOC single point with band energies (24 atoms, 24 k-points, bands at 12 k-points): 2.3 min on 16 vCPUs (AMD EPYC).", "Together these used 3.6 vCPU-hours."]}}